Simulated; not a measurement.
{"formula": "Lu2BiO2", "space_group": "I4/mmm", "property": "vacancy", "of": {"defect": "Lu vacancy", "charge": 0}, "method": {"name": "r²SCAN supercell, relaxed in a fixed cell", "program": "dft", "known_error": "In 25 pure metals the vacancy's energy was 0.3 eV from the measured one on average and up to 1.1 eV off; no alloy or metallic compound was checked, and of magnetic compounds only two oxides, whose O vacancies were 0.3 and 0.9 eV too high."}, "notes": ["The values leave out spin–orbit coupling."], "structure": {"cell": {"a": 3.791, "c": 13.222}, "sites": [["Lu", "4e", 0, 0, 0.3313], ["Bi", "2a", 0, 0, 0], ["O", "4d", 0, 0.5, 0.25]], "relaxed_in": "r²SCAN", "starting_structure": "a guess, made by putting other elements into another crystal's structure, and relaxing or resizing it with learned potentials"}, "values": {"formation_energy_with_its_atom_put_in_its_element_eV": null, "element_as": null, "change_of_net_moment_muB": null}, "ground_state": {"method": "r²SCAN", "program": "dft", "energy_above_hull_meV_per_atom": 0, "magnetic_order": "none"}, "notes_on_the_results": {"notes": ["Its energy isn't settled. It seems to shift the Fermi level of so small a supercell, which can make its energy far too high. In a supercell of 60 atoms that repeats every 10.7 Å, the calculation gave 6.52 eV for the vacancy, against hcp Lu (space group P6_3/mmc, ferromagnetic in r²SCAN, unlike the real metal; the moments lower that metal by about 25 meV per Lu atom). A lone vacancy's energy in this crystal may be very different, so nothing here counts as a value. A learned potential (PET-OMat) gave DFT its first guess."]}, "run_times": {"this_property": ["The learned potential PET-OMat, relaxations of a supercell with a vacancy (59 atoms, 1 defect position): 37 s on 16 vCPUs (AMD EPYC).", "r²SCAN relaxation in a fixed cell, 3 runs (16 k-points): from 58 s (60 atoms, 5 steps) to 73 s (59 atoms, 7 steps) on 16 vCPUs (Intel Xeon), summing to 3.2 min.", "r²SCAN single point, 3 runs: from 32 s (5 atoms, 1,728 k-points) to 6.0 min (59 atoms, 144 k-points) on 16 vCPUs (Intel Xeon), summing to 7.2 min.", "r²SCAN single point (5 atoms, 192 k-points): 7 s on 4 vCPUs (Intel Xeon).", "Together these used 2.9 vCPU-hours.", "Its runs, timed or not, include those on the perfect crystal, but not any shared ones behind its element's energy."]}}